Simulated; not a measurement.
{"formula": "C6H6ClN", "space_group": "Pnma", "property": "refractive index and optical absorption", "method": {"name": "r²SCAN+rVV10 by independent particles, moved to HSE06's gap, without excitons, local fields, phonons or spin–orbit coupling", "program": "dft", "known_error": "In our tests on three crystals of molecules or rare-gas atoms the refractive index was 6 to 9% too high, partly because their relaxed cells are denser than the measured ones."}, "notes": ["The onsets rest on HSE06's gap, which is too narrow in such crystals, and leave out excitons, which lower a real edge and so take back much of that error, or reverse it. In our two tests, that gap lay 0.3 and 0.4 eV above the measured edge of absorption.", "The remaining notes are on the crystal's structure and ground state.", "In a crystal of molecules, the gap in r²SCAN+rVV10 was typically 35 to 45% narrower than by G₀W₀ in our tests."], "caution": "The crystal's structure or ground state is in some doubt; see the notes after the results.", "structure": {"cell": {"a": 8.47, "b": 7.112, "c": 9.053}, "sites": [["C", "4c", 0.1181, 0.25, 0.1059], ["C", "4c", 0.3731, 0.25, 0.9106], ["C", "8d", 0.1836, 0.0804, 0.0554], ["C", "8d", 0.1898, 0.5801, 0.4581], ["H", "8d", 0.0664, 0.6307, 0.7814], ["H", "8d", 0.1346, 0.552, 0.093], ["H", "8d", 0.1393, 0.0516, 0.4204], ["N", "4c", -0.0028, 0.25, 0.2078], ["Cl", "4c", 0.0363, 0.25, 0.707]], "relaxed_in": "r²SCAN+rVV10", "starting_structure": "a measured one from the Crystallography Open Database"}, "values": {"refractive_index_at_long_wavelengths": 1.84, "electronic_permittivity": 3.39, "refractive_index_at_589_nm": 1.9, "refractive_index_at_589_nm_by_polarisation": {"along a": 1.94, "along b": 1.92, "along c": 1.84}, "birefringence_at_long_wavelengths": 0.089, "birefringence_at_589_nm": 0.099, "abbe_number": 19, "onset_of_direct_absorption_at_1_per_μm_eV": 4.04, "onset_above_band_gap_eV": 0.45, "onset_of_direct_absorption_at_10_per_μm_eV": 4.16, "direct_absorption_at_589_nm_per_μm": 0, "efficiency_of_an_ideal_solar_cell_0.5_μm_thick_by_direct_absorption_percent": 0.0}, "ground_state": {"method": "r²SCAN+rVV10", "program": "dft", "energy_above_hull_meV_per_atom": 252, "magnetic_order": "none"}, "notes_on_the_results": {"notes": ["Every transition is moved up by 0.77 eV, which makes the least direct gap 3.60 eV, as in HSE06. That is also its band gap.", "The transition across r²SCAN+rVV10's least direct gap, at Γ, is forbidden or nearly so: its Kane energy 2|p|²/m is under 0.01 eV. The first transition at that point whose mean Kane energy is 1 eV or more lies 0.99 eV higher.", "Direct absorption that is under 1 per μm, but can still matter in a thick piece, begins at the least direct gap of 3.60 eV.", "Some polarisation reaches 1 per μm at 4.03 eV, and at 4.38 eV all of them do, a spread of 0.35 eV. By axis, it is first reached at 4.38 eV along a, 4.03 eV along b and 4.36 eV along c.", "Up to 11 eV, the mean ε₂, smoothed by 0.1 eV, has 5 peaks, of which the lowest in energy and the most prominent are 6.0 at 5.1 eV, 3.1 at 6.1 eV, 3.0 at 6.7 eV and 3.7 at 10.4 eV.", "The remaining notes are on the crystal's structure and ground state.", "Learned potentials relaxed some other structures of this formula and put them higher, and DFT didn't calculate them, so one may still be lower."]}, "run_times": {"this_property": ["HSE06 single point with band energies (56 atoms, 16 k-points, bands at 1 k-point): 35 s on 32 vCPUs (Intel Xeon).", "r²SCAN+rVV10 single point with independent-particle optics (56 atoms, 36 k-points, 218 bands, k·p interpolation between the k-points): 61 s on 16 vCPUs (Intel Xeon).", "r²SCAN+rVV10 single point with independent-particle optics (56 atoms, 36 k-points, 1 k-point for the optics, 78 empty bands): 37 s on 16 vCPUs (Intel Xeon).", "Together these used 45 vCPU-minutes."]}}